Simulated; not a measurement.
{"film": "amorphous LaAlO₃", "guest": "Sr", "method": "Plane-wave PAW DFT in our DFT code, at Γ, in fixed periodic cells with one added atom of the guest. Many starts were proposed by a learned potential, and r²SCAN found every structure here, with a cutoff of 330 eV, coarse grids and a held total spin. Energies are single points at those structures, with a free spin and the program's search for lower electronic states, in r²SCAN, r²SCAN+rVV10 and PBEsol at 570 eV, and in HSE06 and DD-PBE0 at 510 eV. (The cutoffs are smooth, and the program's warnings quote their upper ends, 10% higher.) Another method may prefer another site, spin or path than r²SCAN's. DD-PBE0 is PBE0 with 1/ε∞ of exact exchange, here 0.29. A full shell with a wide gap was tested for a magnetic state only in r²SCAN. There is no spin–orbit coupling, and no thermal or zero-point term. A cell's highest filled and lowest empty Kohn–Sham levels are given where they lie at the guest, shifted for its images, which can put them outside the gap.", "cells": "The film is modelled by 6 periodic cells, with no surface, which were chosen from 8 for a low energy and a wide gap. First the learned potential PET-MAD-S 1.6 quenched them from the melt at a median rate of about 60 K/ps, with springs to keep hot anions from pairing. r²SCAN, in an earlier build of our DFT code, then aged each by keeping whichever of over 100 local disturbances lowered it, and r²SCAN+rVV10 relaxed it to zero stress. This record uses 2 of them.", "check_against_measurements": "We found no measured energy of solution or charge level to check these against. Ten ions' bonds in silica, two silicate glasses and As₂Se₃ were a mean of 3.7% from those in X-ray absorption, and mostly too long, which missed our mark of 3%. The measured ions have compensating charges nearby, which these lack, and six are in a glass of another composition.", "known_errors": "Cells scatter by a median 0.14 eV, and in 10 trials another seed's first search moved the stablest energy by a mean of 0.15 eV (each about 6% of a typical one), and at worst by 0.65 eV. In cells four times as large, 9 energies at charge +1 moved by a mean of 0.02 eV (about 1%), 16 at +2 by 0.10 eV (2%), and 10 at higher charges by 0.25 eV (5%), and at worst by 0.53 eV. About a tenth of charged sites have a potential that is centred away from the guest, and can be further off. VASP's r²SCAN, at the same structures, differed from 21 energies of solution by a mean of 0.04 eV (1.5%). A search twice as hard found a site over 0.1 eV lower for 16 of 81 charges, and ended that much higher for 3. Real films have rarer and deeper sites, and other defects, than a few small cells do, and their density may differ.", "film_alone": {"atoms_in_a_cell": {"Al": 21, "La": 21, "O": 63}, "density_g_per_cm3": 4.99, "r²SCAN_permittivity_at_Γ_as_a_median_of_three_cells": {"static": 16.14, "optical": 3.48}, "gap_at_Γ_eV": {"r²SCAN": 4.15, "r²SCAN+rVV10": 4.06, "PBEsol": 3.61, "HSE06": 5.2, "DD-PBE0": 6.3}}, "definitions": "An energy of solution is that of moving one atom from its own crystal (fcc Sr, relaxed in each semilocal method on a dense mesh), or from the vacuum, to the lowest site found in a cell. Any electrons go to or from the middle of that method's gap. A real contact sets another Fermi level, and each eV higher adds the charge × 1 eV, so a negative energy needn't mean that the metal dissolves. A charge is the whole cell's, and needn't be the guest's oxidation state. Its images are corrected by Kumagai and Oba's scheme. Charges from 0 to +2 were tried. A learned potential relaxed over 100 starts in a cell, in its voids and its bonds, and at each charge r²SCAN relaxed the lowest few and some others. In cell 1 r²SCAN also started from low sites found there for In and Sn. In cell 2 r²SCAN also started from low sites found there for Ca and In. The guest replaces no atom, so a slow reaction with the film could end lower. A charge has values only if r²SCAN leaves no loose electron, hole or spin in the film in at least half of the cells, though the film's own bonds may take up or give a pair of electrons. A level under 0 or over the gap lies in a band. Two of the film's atoms count as bonded up to 0.33 Å over their covalent radii's sum, unless both are Si, Ge, B or P and they share two or more N, O or C neighbours. A bond is listed as broken or made only if their distance also changes by over 0.5 Å, and a metal's contacts with metals, Si or Ge aren't listed.", "stablest_charge_at_mid-gap": {"r²SCAN": "+2", "r²SCAN+rVV10": "+2", "PBEsol": "+2", "HSE06": "+2", "DD-PBE0": "+2"}, "its_mean_energy_of_solution_eV": {"from_its_crystal": {"r²SCAN": -3.17, "r²SCAN+rVV10": -3.52, "PBEsol": -3.22}, "from_the_free_atom": {"r²SCAN": -5.0, "r²SCAN+rVV10": -5.5, "PBEsol": -5.04, "HSE06": -4.81, "DD-PBE0": -5.03}}, "mean_charge_levels_over_the_valence_edge_eV": {"r²SCAN": {"+2/0": 3.71}, "r²SCAN+rVV10": {"+2/0": 3.68}, "PBEsol": {"+2/0": 3.23}, "HSE06": {"+2/0": 4.39}, "DD-PBE0": {"+2/0": 5.03}}, "methods_agree_on": {"the_stablest_charge": true, "the_sign_from_its_crystal": true, "the_sign_from_the_free_atom": true}, "by_charge": {"0": {"mean_from_its_crystal_eV": {"r²SCAN": 0.1, "r²SCAN+rVV10": -0.21, "PBEsol": -0.37}, "mean_from_the_free_atom_eV": {"r²SCAN": -1.73, "r²SCAN+rVV10": -2.19, "PBEsol": -2.18, "HSE06": -1.23, "DD-PBE0": -1.26}, "r²SCAN_lowest_sites": {"cell 1": {"from_its_crystal_eV": 0.51, "film's_bonds_changed": {"broken": {"Al–O": 3, "La–O": 3}, "made": {"Al–O": 2, "La–O": 1}}, "neighbours_Å": "O 2.40, O 2.44, O 2.48, O 2.55, O 2.58, O 2.64, O 2.74", "guest's_Bader_charge_e": 1.6, "cell's_moment_μB": 0, "atoms_within_3.6_Å_of_the_guest_xyz": "O -1.46 0.88 -1.69; O 2.22 0.63 -0.79; O -0.98 2.11 0.86; O -1.68 -0.30 1.90; O 1.16 -0.32 2.28; O -1.61 -1.74 -1.17; O 1.31 -2.01 -1.33; Al 2.31 -0.67 -1.99; Al -0.39 -0.13 3.09; Al -0.29 -2.83 -1.54; Al -2.27 1.38 1.90; Al -2.46 -0.51 -2.14; Al 2.34 2.36 -1.15"}, "cell 2": {"from_its_crystal_eV": -0.31, "film's_bonds_changed": {"broken": {"Al–O": 3, "La–O": 12}, "made": {"Al–O": 2, "La–O": 10}}, "neighbours_Å": "O 2.45, O 2.51, O 2.53, O 2.53, O 2.55, O 2.58, O 3.13", "guest's_Bader_charge_e": 1.59, "cell's_moment_μB": 0, "atoms_within_3.6_Å_of_the_guest_xyz": "O 0.21 -0.02 -2.44; O -0.25 -2.36 -0.81; O 1.85 0.89 1.48; O -2.24 -0.61 0.99; O 0.87 -1.69 1.69; O -1.77 1.86 -0.27; O 2.16 1.94 -1.17; Al 2.28 -0.72 2.09; Al -3.13 0.68 -0.05; O -0.57 0.43 3.26; Al -1.85 -0.64 2.75; Al 2.81 1.92 0.42; La -1.25 1.87 -2.71"}}}, "+2": {"mean_from_its_crystal_eV": {"r²SCAN": -3.17, "r²SCAN+rVV10": -3.52, "PBEsol": -3.22}, "mean_from_the_free_atom_eV": {"r²SCAN": -5.0, "r²SCAN+rVV10": -5.5, "PBEsol": -5.04, "HSE06": -4.81, "DD-PBE0": -5.03}, "r²SCAN_lowest_sites": {"cell 1": {"from_its_crystal_eV": -2.94, "charge_correction_in_that_eV": 0.39, "film's_bonds_changed": {"broken": {"Al–O": 2, "La–O": 10}, "made": {"Al–O": 1, "La–O": 14}}, "neighbours_Å": "O 2.33, O 2.43, O 2.52, O 2.55, O 2.64, O 3.12, O 3.12", "guest's_Bader_charge_e": 1.6, "cell's_moment_μB": 0, "atoms_within_3.6_Å_of_the_guest_xyz": "O -0.46 -1.84 -1.34; O 0.26 -0.60 2.34; O -0.82 2.03 1.25; O -0.86 1.05 -2.16; O -2.64 -0.04 -0.05; O 2.01 -2.28 0.72; O 1.12 2.66 -1.18; Al 1.79 -1.46 2.25; Al 0.59 1.86 -2.68; La 1.30 2.44 2.00; La -2.20 2.59 -0.50; O 2.09 0.87 -2.62; La -2.46 -0.71 -2.50; Al -1.34 -3.24 -0.79"}, "cell 2": {"from_its_crystal_eV": -3.41, "charge_correction_in_that_eV": 0.42, "film's_bonds_changed": {"broken": {"Al–O": 3, "La–O": 11}, "made": {"Al–O": 3, "La–O": 8}}, "neighbours_Å": "O 2.46, O 2.46, O 2.51, O 2.53, O 2.58, O 2.71, O 2.89", "guest's_Bader_charge_e": 1.6, "cell's_moment_μB": 0, "atoms_within_3.6_Å_of_the_guest_xyz": "O -1.69 1.73 -0.44; O 0.13 -0.02 -2.46; O 1.72 0.88 1.61; O -0.37 -2.37 -0.80; O 0.69 -1.77 1.74; O -2.42 -0.55 1.08; O 1.97 1.82 -1.08; Al 2.10 -0.77 2.15; Al -3.07 0.72 -0.03; Al 2.63 1.87 0.50; O -0.69 0.60 3.18; Al -1.97 -0.52 2.84; O 3.10 -1.50 0.94; La -1.24 1.87 -2.80"}}}}, "charges_with_no_value": {"+1": "In r²SCAN an electron lies in the film, away from the guest, in most or all of the cells."}, "doubts": ["Some of these results are doubtful; see the notes after them."], "notes_on_the_results": {"doubts": ["At charge 0 in cell 1, in r²SCAN, r²SCAN+rVV10 and PBEsol, an electron lies in the film, away from the guest."]}, "run_times": ["the guest's starting places, by geometry alone, 2 runs: 6 to 7 s each on 4 vCPUs (AMD EPYC 9755).", "relaxations with a learned potential, and not DFT, 12 runs (106 atoms): 3 to 24 s each on one shared H100.", "relaxations at each charge, in r²SCAN at the searches' cutoff, in our DFT code, 2 runs (106 atoms): 43 to 50 s each on one H100.", "relaxations at each charge, in r²SCAN at the searches' cutoff, in our DFT code, 5 runs (106 atoms): 71 to 287 s each on 4 vCPUs (AMD EPYC 9755).", "single points in r²SCAN, then r²SCAN+rVV10, then PBEsol, with the search for lower states, in our DFT code, 6 runs (105 to 106 atoms): 85 to 188 s each on 8 vCPUs (AMD EPYC, AMD EPYC 9755, Intel Xeon).", "single points in HSE06, then DD-PBE0, with the search for lower states, in our DFT code, 2 runs (105 atoms): 16 to 19 s each on one H200.", "relaxations of the film with the guest taken out, in r²SCAN at the searches' cutoff, in our DFT code, 2 runs (105 atoms): 335 to 879 s each on 4 vCPUs (AMD EPYC 9755).", "single points in r²SCAN, with the search for lower states, in our DFT code, 2 runs (105 atoms): 179 to 187 s each on 8 vCPUs (AMD EPYC 9755).", "single points in HSE06, then DD-PBE0, with the search for lower states, in our DFT code, 4 runs (106 atoms): 19 to 32 s each on one H100.", "the free atom in r²SCAN, in our DFT code (1 atoms): 42 s on 8 vCPUs (AMD EPYC).", "the free atom in r²SCAN+rVV10, in our DFT code (1 atoms): 44 s on 8 vCPUs (AMD EPYC).", "the free atom in PBEsol, in our DFT code (1 atoms): 8 s on 8 vCPUs (AMD EPYC).", "the free atom in HSE06, in our DFT code (1 atoms): 36 s on 8 vCPUs (AMD EPYC).", "the free atom in DD-PBE0, in our DFT code (1 atoms): 58 s on 8 vCPUs (AMD EPYC 9755).", "the guest's own crystal, relaxed in r²SCAN, in our DFT code (1 atoms): 41 s on 8 vCPUs (AMD EPYC).", "the guest's own crystal, relaxed in r²SCAN+rVV10, in our DFT code (1 atoms): 44 s on 8 vCPUs (AMD EPYC).", "the guest's own crystal, relaxed in PBEsol, in our DFT code (1 atoms): 12 s on 8 vCPUs (AMD EPYC)."]}